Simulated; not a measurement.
{"title": "On α-PdCl₂(110), one Pd atom takes 2 THF", "sort": "ligand addition", "process": "A model of a step in thermal atomic layer etching. Materials and reagents are varied systematically, so this pair needn't be a known or workable etch.", "surface": "α-PdCl₂(110). The reacting atom is one of the top Pd atoms, chosen for its low coordination. It starts with 4 Cl as neighbours, of which no Cl is terminal.", "notation": "Each energy is that of its equation's right side less the left, so it's negative where energy is released. What isn't in square brackets is a gas. THF is tetrahydrofuran.", "series": [{"series": "On chlorides, heavier halides and chlorinated surfaces, a metal atom takes 2 THF", "what_changes": "the surface", "here": "α-PdCl₂(110)"}, {"series": "On α-PdCl₂(110), one Pd atom takes 2 of a neutral base", "what_changes": "the ligand", "here": "THF"}, {"series": "On α-PdCl₂(110), one Pd atom takes one THF after another", "what_changes": "their number", "here": 2}], "method": {"slab": "The slab was cut from the crystal, at r²SCAN+rVV10's lattice, as a stoichiometric and nonpolar one whose ending the learned potential PET-MAD chose. Both its sides were relaxed in r²SCAN+rVV10 before its lowest atoms were held. For this record DFT relaxed all but the 20 held atoms of the slab's 72 (Pd₂₄Cl₄₈), in a periodic cell of 13.30 by 13.30 Å at 61° (1.55 nm²) that is 30 Å high.", "dft": "Plane-wave PAW DFT in our DFT code, with a cutoff of 570 eV (around which the plane waves fade out), a 2×2 mesh of k-points shifted from Γ by 0.5 and 0.5 of a step, Gaussian smearing of 0.02 eV and a dipole correction. Each gas is one molecule in a box, at the same cutoff. Structures were converged on r²SCAN+rVV10's own forces, to 0.03 eV/Å unless a doubt says otherwise, by our optimiser, in which a learned potential only chooses the next point. Each energy is then a single point with a search for lower electronic states, magnetic ones included. The values in HSE06-D3(BJ), rev-vdW-DF2 and RPBE are such single points on r²SCAN+rVV10's structures, and not those methods' own minima or saddles. RPBE has no dispersion term, so can put a state that dispersion binds, as it does a large adsorbed molecule, far too high.", "search": "Each changed surface was searched with the potential PET-MAD-S 1.6, learned from r²SCAN without spin, with D3(BJ) added, in 144 to 624 relaxations from random starts, short hot dynamics, ligands placed anew and hops of anions. Only forms in which every ligand is whole and bonded to the reacting atom, and no other metal atom has moved by over 1.6 Å, were counted. Those counts include a deeper search, from new starts and with more moves of anions, for the surface with 2 THF on its Pd atom and the surface without its Pd atom and 2 Cl. The vacancy was also searched without the limit on moves. Molecules' shapes and spins were searched with the learned potential OrbMol-v2. DFT relaxed the lowest one or few of each, and its own lowest is given. A lower form may exist.", "crystal": "The bulk crystal is PdCl₂ in the space group Pnnm, relaxed in r²SCAN+rVV10, with a 6×2×6 mesh of k-points."}, "known_errors": ["This sort of step hasn't been checked against measurements on surfaces.", "A search with twice the effort and another seed led DFT to a form of one of the changed surfaces over 0.1 eV lower in 11 of 46 repeated cases (by up to 1.33 eV). Those repeats were made without any deeper search. On halides, slabs with 1.5 to 2.1 times the atoms changed 12 cases' energies by 0.076 eV on average (2.1% of their mean size), and by at most 0.22. VASP, on the same structures and where it found the same total moments, changed 26 cases' energies by 0.035 eV on average (1.3% of their mean size), and by at most 0.18. A finer k-mesh changed 24 cases' energies by 0.007 eV on average (0.2% of their mean size), and by at most 0.08.", "With two or more ligands on the atom, one search alone can miss a far lower form. ", "Molecules and crystals passed our check of the changes between like cases, against measured or tabulated enthalpies, which include the vibrations that these energies lack. r²SCAN+rVV10's mean errors, with their shares of the enthalpies' mean size, were 0.17 eV (5%) for 19 sublimations of halides, 0.10 eV (9%) for 13 gaseous dimers and adducts, 0.31 eV (33%) for 9 gas reactions that each exchange two to four F for Cl (half of it from InF₃ alone) and 0.33 eV (35%) for 4 reactions that form gaseous acetylacetonates. In the first two groups its values mostly lie above the enthalpies. On r²SCAN+rVV10's structures the four shares were 4, 8, 50 and 52% in HSE06-D3(BJ); 11, 10, 39 and 46% in rev-vdW-DF2; 43, 42, 41 and 53% in RPBE; 4, 5, 35 and 24% in ωB97M-V.", "Energies are electronic ones, extrapolated to no smearing, with no zero-point, thermal or entropy terms and no spin–orbit coupling. They hold for this slab and coverage, and the slab's size wasn't varied for this case.", "These are differences between minima. No barrier was calculated, nor any decomposition of the ligands, and each gas is the one written molecule, though some would condense or form larger ones."], "values": [{"quantity": "energy to take up the last ligand", "definition": "[the surface with 1 THF on its Pd atom] + THF → [the surface with 2 THF on its Pd atom]", "eV": {"r²SCAN+rVV10": -0.7, "HSE06-D3(BJ)": -0.56, "rev-vdW-DF2": -0.6, "RPBE": 0.35}, "agreement": "The 3 methods with dispersion agree on the sign, and span 0.14 eV, or 20% of r²SCAN+rVV10's value. RPBE, without dispersion, has the opposite sign to r²SCAN+rVV10."}, {"quantity": "energy for the atom to leave with its ligands", "definition": "[the surface with 2 THF on its Pd atom] → [the surface without its Pd atom and 2 Cl] + PdCl₂(THF)₂", "eV": {"r²SCAN+rVV10": 3.43, "HSE06-D3(BJ)": 3.69, "rev-vdW-DF2": 2.93, "RPBE": 0.16}, "agreement": "The 3 methods with dispersion agree on the sign, and span 0.76 eV, or 22% of r²SCAN+rVV10's value. RPBE, without dispersion, has the same sign as r²SCAN+rVV10."}, {"quantity": "energy for the atom to leave as its plain halide", "definition": "[the starting surface] → [the surface without its Pd atom and 2 Cl] + PdCl₂", "eV": {"r²SCAN+rVV10": 5.25, "HSE06-D3(BJ)": 5.58, "rev-vdW-DF2": 4.62, "RPBE": 2.37}, "agreement": "The 3 methods with dispersion agree on the sign, and span 0.96 eV, or 18% of r²SCAN+rVV10's value. RPBE, without dispersion, has the same sign as r²SCAN+rVV10."}, {"quantity": "energy of the whole removal from this site", "definition": "[the starting surface] + 2 THF → [the surface without its Pd atom and 2 Cl] + PdCl₂(THF)₂", "eV": {"r²SCAN+rVV10": 2.65, "HSE06-D3(BJ)": 3.19, "rev-vdW-DF2": 2.32, "RPBE": 1.09}, "agreement": "The 3 methods with dispersion agree on the sign, and span 0.87 eV, or 33% of r²SCAN+rVV10's value. RPBE, without dispersion, has the same sign as r²SCAN+rVV10."}, {"quantity": "energy of the vacancy's healing", "definition": "[the surface without its Pd atom and 2 Cl] → [the surface without its Pd atom and 2 Cl, with its other metal atoms free to change sites]", "eV": {"r²SCAN+rVV10": -1.26, "HSE06-D3(BJ)": -1.17, "rev-vdW-DF2": -1.23, "RPBE": -1.37}, "agreement": "The 3 methods with dispersion agree on the sign, and span 0.09 eV, or 7% of r²SCAN+rVV10's value. RPBE, without dispersion, has the same sign as r²SCAN+rVV10."}, {"quantity": "energy of the whole removal from the bulk crystal", "definition": "[one Pd atom's share of the bulk crystal] + 2 THF → PdCl₂(THF)₂", "eV": {"r²SCAN+rVV10": 0.36, "HSE06-D3(BJ)": 0.65, "rev-vdW-DF2": 0.39, "RPBE": 0.19}, "agreement": "The 3 methods with dispersion agree on the sign, and span 0.29 eV, or 81% of r²SCAN+rVV10's value. RPBE, without dispersion, has the same sign as r²SCAN+rVV10."}], "notes": ["In the search for the surface with 1 THF on its Pd atom, the learned potential met a form 0.62 eV below its own lowest, in which a ligand was no longer bonded to the reacting atom, and which DFT didn't calculate. That form was passed over, so the state may be metastable.", "In the search for the surface with 2 THF on its Pd atom, the learned potential met a form 0.68 eV below its own lowest, in which a ligand was no longer bonded to the reacting atom, and which DFT didn't calculate. That form was passed over, so the state may be metastable.", "For PdCl₂, a form whose total moment is 2 μB smaller lies only 0.21 eV higher in r²SCAN+rVV10. The other methods didn't calculate it.", "The energies of leaving and removal are to the vacancy at the atom's own site. Adding the energy of healing gives them once its neighbours have moved."], "states": {"about": "All of these are r²SCAN+rVV10's, unless a key names another method. An atom's number is its place in the cell, and a bonded neighbour is any atom within about 1.3 times the sum of the covalent radii. Atoms' moments are Hirshfeld's. A slab's gap and edges are those of the whole thin slab at its k-points, surface states and underside included, so they aren't the material's own. Those points omit Γ, so they can overstate even the slab's gap, and serve only to compare states. Where a molecule has no bound empty level, its LUMO is a state of its box. The dipole is the whole cell's, and is positive where its positive end is on top. Numbers differ from state to state. Positions are those of the reacting atom, its ligands and their bonded neighbours, or of the atoms around a vacancy, with the vacuum along +z.", "each": [{"state": "the starting surface", "formula": "Pd₂₄Cl₄₈", "bonded_neighbours_Å": {"Pd15": "Cl58 2.31, Cl59 2.31, Cl60 2.31, Cl69 2.31"}, "bonds_that_tie_it_to_the_surface_Å": {"Pd15": [2.31, 2.31, 2.31, 2.31]}, "bader_charges_e": {"Pd15": 0.69}, "gap_eV": {"r²SCAN+rVV10": 1.17, "HSE06-D3(BJ)": 2.55}, "band_edges_from_the_vacuum_eV": {"r²SCAN+rVV10": {"highest_filled": -6.67, "lowest_empty": -5.5}, "HSE06-D3(BJ)": {"highest_filled": -7.51, "lowest_empty": -4.96}}, "dipole_e_Å": 0.0, "positions_Å": "Pd15 13.48 4.01 14.07; Cl58 12.97 1.76 14.23; Cl59 11.26 4.66 14.22; Cl60 13.98 6.27 14.00; Cl69 15.70 3.36 14.00"}, {"state": "the surface with 1 THF on its Pd atom", "formula": "Pd₂₄C₄H₈OCl₄₈", "other_starts_relaxed_by_dft_lie_higher_by_eV": [0.06, 0.11], "bonded_neighbours_Å": {"Pd15": "O73 2.12, Cl59 2.29, Cl58 2.32, Cl60 2.34"}, "bonds_that_tie_it_to_the_surface_Å": {"Pd15": [2.29, 2.32, 2.34]}, "ligands'_bonds_to_metal_atoms_Å": ["THF: O73–Pd15 2.12"], "rise_from_its_starting_place_Å": 1.04, "bader_charges_e": {"Pd15": 0.77, "O73": -1.04, "sum over the ligands": 0.13}, "gap_eV": {"r²SCAN+rVV10": 1.0, "HSE06-D3(BJ)": 2.34}, "dipole_e_Å": 0.68}, {"state": "the surface with 2 THF on its Pd atom", "formula": "Pd₂₄C₈H₁₆O₂Cl₄₈", "other_starts_relaxed_by_dft_lie_higher_by_eV": [0.05, 0.08, 0.22], "bonded_neighbours_Å": {"Pd15": "O86 2.08, O73 2.08, Cl58 2.28, Cl59 2.28"}, "bonds_that_tie_it_to_the_surface_Å": {"Pd15": [2.28, 2.28]}, "ligands'_bonds_to_metal_atoms_Å": ["THF: O73–Pd15 2.08", "THF: O86–Pd15 2.08"], "rise_from_its_starting_place_Å": 1.44, "bader_charges_e": {"Pd15": 0.83, "O73": -1.04, "O86": -1.04, "sum over the ligands": 0.27}, "gap_eV": {"r²SCAN+rVV10": 1.08, "HSE06-D3(BJ)": 2.43}, "band_edges_from_the_vacuum_eV": {"r²SCAN+rVV10": {"highest_filled": -4.98, "lowest_empty": -3.89}, "HSE06-D3(BJ)": {"highest_filled": -5.79, "lowest_empty": -3.35}}, "dipole_e_Å": 1.44, "positions_Å": "Pd15 12.53 3.45 15.51; Cl58 12.93 1.79 13.99; Cl59 11.28 4.60 13.99; O73 13.51 2.40 17.02; C74 13.24 0.99 17.25; C75 14.36 0.54 18.16; C76 15.54 1.35 17.62; C77 14.91 2.70 17.34; H78 12.24 0.93 17.68; H79 13.27 0.46 16.29; H80 14.15 0.81 19.20; H81 14.52 -0.53 18.10; H82 16.37 1.43 18.32; H83 15.91 0.91 16.69; H84 14.89 3.35 18.22; H85 15.35 3.23 16.49; O86 12.09 4.81 17.02; C87 13.02 5.90 17.34; C88 12.13 7.09 17.63; C89 10.85 6.44 18.15; C90 10.71 5.24 17.24; H91 13.58 5.57 18.22; H92 13.68 6.03 16.49; H93 11.92 7.63 16.70; H94 12.59 7.78 18.34; H95 9.98 7.10 18.08; H96 10.97 6.13 19.19; H97 10.18 4.39 17.66; H98 10.27 5.52 16.28"}, {"state": "THF", "formula": "C₄H₈O", "bader_charges_e": {"O1": -1.09}}, {"state": "the surface without its Pd atom and 2 Cl", "formula": "Pd₂₃Cl₄₆", "other_starts_relaxed_by_dft_lie_higher_by_eV": [0.06, 0.14, 0.23, 0.41], "bonded_neighbours_Å": {"Cl57": "Pd16 2.24", "Cl66": "Pd21 2.24", "Pd16": "Cl57 2.24, Cl60 2.31, Cl59 2.38, Cl41 2.42", "Pd21": "Cl66 2.24, Cl65 2.31, Cl62 2.38, Cl40 2.42"}, "gap_eV": {"r²SCAN+rVV10": 0.56, "HSE06-D3(BJ)": 1.68}, "dipole_e_Å": -0.51, "positions_Å": "Pd16 12.09 7.14 13.87; Pd21 15.55 1.28 13.87; Cl57 14.22 6.67 14.40; Cl66 16.16 3.37 14.40"}, {"state": "PdCl₂(THF)₂", "formula": "PdC₈H₁₆O₂Cl₂", "other_starts_relaxed_by_dft_lie_higher_by_eV": [0.03, 1.02, 1.14], "bonded_neighbours_Å": {"Pd1": "O4 2.03, O17 2.03, Cl2 2.29, Cl3 2.29"}, "bader_charges_e": {"Pd1": 0.8, "Cl2": -0.57, "Cl3": -0.57, "O4": -1.01, "O17": -1.01}, "homo_lumo_gap_eV": {"r²SCAN+rVV10": 2.11, "HSE06-D3(BJ)": 3.54}, "positions_Å": "Pd1 10.91 8.01 8.65; Cl2 10.59 9.94 7.45; Cl3 11.22 6.03 9.77; O4 12.90 8.14 8.32; C5 13.81 8.13 9.48; C6 14.90 7.15 9.11; C7 14.90 7.18 7.58; C8 13.41 7.25 7.29; H9 14.16 9.16 9.58; H10 13.23 7.83 10.35; H11 15.86 7.43 9.54; H12 14.64 6.15 9.47; H13 15.40 8.07 7.21; H14 15.36 6.30 7.13; H15 13.14 7.71 6.34; H16 12.93 6.28 7.40; O17 8.91 7.88 8.96; C18 8.23 9.00 9.62; C19 6.99 9.25 8.79; C20 6.73 7.88 8.14; C21 8.14 7.44 7.81; H22 8.01 8.65 10.64; H23 8.91 9.84 9.65; H24 6.15 9.59 9.40; H25 7.20 9.99 8.02; H26 6.27 7.19 8.85; H27 6.11 7.95 7.25; H28 8.29 6.36 7.74; H29 8.53 7.94 6.92"}, {"state": "PdCl₂", "formula": "PdCl₂", "other_starts_relaxed_by_dft_lie_higher_by_eV": [0.21], "bonded_neighbours_Å": {"Pd1": "Cl2 2.18, Cl3 2.18"}, "bader_charges_e": {"Pd1": 0.68, "Cl3": -0.34}, "moments_muB": {"molecule": 2.0, "Pd1": 1.11, "Cl2": 0.44, "Cl3": 0.44}}, {"state": "the surface without its Pd atom and 2 Cl, with its other metal atoms free to change sites", "formula": "Pd₂₃Cl₄₆", "other_starts_relaxed_by_dft_lie_higher_by_eV": [0.2], "bonded_neighbours_Å": {"Pd7": "Cl54 2.34, Cl42 2.34, Cl66 2.35, Cl57 2.35", "Cl66": "Pd21 2.31, Pd7 2.35", "Cl57": "Pd16 2.31, Pd7 2.35", "Pd21": "Cl66 2.31, Cl40 2.32, Cl62 2.32, Cl65 2.35", "Pd16": "Cl57 2.31, Cl41 2.32, Cl59 2.32, Cl60 2.35"}, "gap_eV": {"r²SCAN+rVV10": 1.15, "HSE06-D3(BJ)": 2.52}, "dipole_e_Å": -0.06}]}, "run_times": ["r²SCAN+rVV10 relaxation in our DFT code, with the learned potential PET-MAD choosing the steps, 15 runs (69 to 98 atoms): 73 to 300 s each on 16 vCPUs (AMD EPYC, Intel Xeon).", "r²SCAN+rVV10 single point in our DFT code, with a search for lower electronic states, 15 runs (69 to 98 atoms): 281 to 1,116 s each on 16 vCPUs (AMD EPYC, Intel Xeon, Intel Xeon 6975P-C).", "search for low forms with the learned potential PET-MAD and D3(BJ), 7 runs (69 to 98 atoms): 975 to 2,567 s each on 16 vCPUs (AMD EPYC, Intel Xeon).", "search for low forms with the learned potential PET-MAD and D3(BJ) (72 atoms): 935 s on 32 vCPUs (AMD EPYC).", "rev-vdW-DF2 single point in our DFT code, with a search for lower electronic states, 5 runs (69 to 98 atoms): 170 to 444 s each on 16 vCPUs (AMD EPYC, Intel Xeon 6975P-C).", "RPBE single point in our DFT code, with a search for lower electronic states, 5 runs (69 to 98 atoms): 154 to 387 s each on 16 vCPUs (AMD EPYC, Intel Xeon 6975P-C).", "HSE06-D3(BJ) single point in our DFT code, with a search for lower electronic states, 2 runs (69 to 72 atoms): 30 to 31 s each on one H200.", "HSE06-D3(BJ) single point in our DFT code, with a search for lower electronic states, 3 runs (69 to 98 atoms): 40 to 82 s each on one H100.", "search for a molecule's low forms with the learned potential OrbMol-v2, 3 runs (3 to 29 atoms): 14 to 254 s each on 8 vCPUs (AMD EPYC, Intel Xeon).", "r²SCAN+rVV10 relaxation of a molecule in our DFT code, with the learned potential OrbMol-v2 choosing the steps, 7 runs (3 to 29 atoms): 16 to 336 s each on 16 vCPUs (AMD EPYC, Intel Xeon).", "r²SCAN+rVV10 single point of a molecule in our DFT code, with a search for lower electronic states, 3 runs (3 to 13 atoms): 41 to 174 s each on 8 vCPUs (AMD EPYC).", "rev-vdW-DF2 single point of a molecule in our DFT code, with a search for lower electronic states, 2 runs (3 to 13 atoms): 26 to 48 s each on 8 vCPUs (AMD EPYC).", "RPBE single point of a molecule in our DFT code, with a search for lower electronic states, 2 runs (3 to 13 atoms): 13 to 41 s each on 8 vCPUs (AMD EPYC).", "HSE06-D3(BJ) single point of a molecule in our DFT code, with a search for lower electronic states (13 atoms): 38 s on 8 vCPUs (AMD EPYC).", "a run of our DFT code that needed more memory (13 atoms): 41 s on 8 vCPUs (AMD EPYC).", "ωB97M-V single point of a molecule in our DFT code, with a search for lower electronic states, 2 runs (3 to 13 atoms): 18 to 37 s each on one H200.", "r²SCAN+rVV10 single point of a molecule in our DFT code, with a search for lower electronic states, 4 runs (29 atoms): 81 to 322 s each on 16 vCPUs (AMD EPYC, Intel Xeon).", "rev-vdW-DF2 single point of a molecule in our DFT code, with a search for lower electronic states (29 atoms): 83 s on 16 vCPUs (Intel Xeon).", "RPBE single point of a molecule in our DFT code, with a search for lower electronic states (29 atoms): 57 s on 16 vCPUs (Intel Xeon).", "HSE06-D3(BJ) single point of a molecule in our DFT code, with a search for lower electronic states (29 atoms): 13 s on one H100.", "ωB97M-V single point of a molecule in our DFT code, with a search for lower electronic states (29 atoms): 25 s on one H100.", "HSE06-D3(BJ) single point of a molecule in our DFT code, with a search for lower electronic states (3 atoms): 18 s on one H200.", "r²SCAN+rVV10 single point of the bulk crystal in our DFT code, with a search for lower electronic states (6 atoms): 10 s on 16 vCPUs (AMD EPYC).", "rev-vdW-DF2 single point of the bulk crystal in our DFT code, with a search for lower electronic states (6 atoms): 7 s on 16 vCPUs (AMD EPYC).", "RPBE single point of the bulk crystal in our DFT code, with a search for lower electronic states (6 atoms): 5 s on 16 vCPUs (AMD EPYC).", "HSE06-D3(BJ) single point of the bulk crystal in our DFT code, with a search for lower electronic states (6 atoms): 12 s on one H200."]}